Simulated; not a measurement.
{"material": "amorphous Hf₇₆Sc₁₄Ta₁₀ oxide", "family": "amorphous high-κ oxides", "design": {"base": "Hf", "second": "Sc", "second_percent": 14, "third": "Ta", "third_percent": 10, "fourth": null, "fourth_percent": 0, "nitrogen": 0}, "nominal_atomic_percent": {"Hf": 25.5, "O": 66.44, "Sc": 4.7, "Ta": 3.36}, "method": "One cell of this glass, which learned potentials quenched from the melt and DFT then relaxed. One cell's values scatter about the glass's. Springs kept the hot anions from pairing. So fast a quench leaves more disorder than a real glass has, and the composition may really crystallise or unmix. VASP then calculated the cells in r²SCAN+rVV10 at one k-point, without spin. A cell counts as relaxed if no force is over 0.15 eV/Å. A learned potential proposes how the ions follow a strain or a field, and directions in which it slides are pinned. That can leave one cell's modulus a fifth too high. The moduli are Voigt's averages, an upper bound. Neighbours are counted within 1.32 times the cation's usual distance to its three nearest anions, and their means are over the cations. The mean bond length averages each kind of bond's median. The formation energy is from the elements' crystals and molecules, whose runs had their own cutoff and k-meshes, with no correction. The electrons' responses are plain r²SCAN's. The spectrum is of independent electrons on a finer mesh, with the empty bands raised by HSE06's shift. Tauc's line is fitted where α is 30,000 to 200,000 per cm, and no gap is given where it ends well below the cells' lowest transitions. The index is at 633 nm, from ε∞ in a finite field, with that spectrum's dispersion.", "check_against_measurements": {"summary": "Against measurements on dense films and bulk glasses of oxides and oxynitrides, this method's mean error, and its root-mean-square error in a change, were: density 1% low and 5% (45 cases); Young's modulus 18% low and 21% (29 cases); index 1% high and 3% (34 cases); dielectric constant κ 3% low and 37% (76 cases); Tauc gap 13% low and 23% (31 cases, and 1 with no value). Over amorphous materials of all sorts, they were 1% high and 2% for 50 bond lengths, and 1% high and 13% for 53 coordination numbers. No formation energy or thermal conductivity was compared.", "properties": {"density": {"bar": "met", "least_change_taken_as_resolved": "12%"}, "Young's modulus": {"bar": "missed, with an error in a change of 21% (23% among films), against a bar of 11% and 64% for predicting no change", "least_change_taken_as_resolved": "26%"}, "refractive index": {"bar": "missed, with an error in a change of 4.1% among films, against a bar of 3.5% and 19% for predicting no change", "least_change_taken_as_resolved": "7%"}, "dielectric constant κ": {"bar": "missed, with an error in a change of 37% (45% among films), against a bar of 15% and 90% for predicting no change", "least_change_taken_as_resolved": "57%"}, "Tauc gap": {"bar": "missed, with an error in a change of 23%, against a bar of 9% and 39% for predicting no change", "least_change_taken_as_resolved": "26%"}, "mean bond length": {"bar": "missed, with an error in a change of 2.7% among films, against a bar of 2% and 22% for predicting no change", "least_change_taken_as_resolved": "4%"}, "mean coordination number": {"bar": "missed, with an error in a change of 13% (15% among films), against a bar of 10% and 69% for predicting no change", "least_change_taken_as_resolved": "17%"}}}, "atoms_in_the_cell": {"Hf": 25, "O": 66, "Sc": 4, "Ta": 4}, "density_g_per_cm3": 8.967, "youngs_modulus_gpa": 173.636, "mean_coordination": 6.424, "mean_bond_length_angstrom": 2.108, "formation_energy_ev_per_atom": -3.664, "static_dielectric_constant": 20.357, "refractive_index": 2.13, "tauc_gap_ev": 5.106, "bulk_modulus_gpa": 156.421, "shear_modulus_gpa": 66.022, "electronic_dielectric_constant": 4.395, "hse06_gap_between_levels_at_gamma_ev": 5.081, "failures": [], "structure_from_the_learned_potential": {"cubic_cell_side_angstrom": 10.622, "positions_angstrom": {"Hf": [[2.135, 9.355, 5.234], [1.586, 9.038, 1.882], [1.719, 1.513, 2.66], [4.291, 6.873, 0.134], [9.806, 0.012, 4.383], [0.942, 2.56, 6.171], [2.411, 0.196, 8.268], [9.582, 3.551, 2.997], [8.194, 4.121, 5.614], [9.805, 6.952, 3.185], [9.646, 0.219, 7.873], [6.754, 1.553, 2.849], [6.614, 6.632, 3.843], [0.772, 2.02, 10.318], [8.217, 2.157, 10.356], [1.264, 7.883, 9.43], [10.317, 5.065, 8.937], [5.995, 1.762, 8.045], [4.599, 9.673, 3.064], [9.741, 7.704, 6.322], [6.814, 9.574, 5.7], [6.946, 4.99, 8.613], [4.259, 4.19, 2.776], [9.405, 9.971, 0.923], [3.994, 1.456, 5.508]], "O": [[6.748, 5.541, 5.489], [8.151, 3.609, 1.388], [2.218, 2.127, 4.514], [7.891, 1.181, 8.463], [5.449, 8.436, 6.718], [8.432, 9.343, 7.006], [5.148, 0.916, 3.8], [7.838, 10.619, 4.176], [9.963, 5.316, 1.914], [9.815, 9.087, 2.747], [3.955, 10.073, 5.082], [9.729, 0.705, 9.962], [5.969, 8.516, 4.086], [8.618, 5.281, 3.937], [2.82, 7.633, 5.978], [2.94, 8.374, 3.435], [3.107, 6.333, 9.076], [1.199, 10.262, 3.681], [8.326, 7.704, 4.858], [4.235, 3.366, 9.09], [3.079, 10.578, 2.014], [9.881, 1.223, 6.124], [1.104, 7.05, 2.455], [4.52, 5.906, 4.176], [10.591, 6.964, 7.998], [7.781, 9.243, 10.502], [6.216, 0.766, 6.289], [5.141, 8.261, 1.378], [8.694, 5.017, 7.432], [5.541, 6.064, 7.815], [0.083, 9.337, 5.803], [5.567, 2.733, 1.716], [5.154, 8.321, 9.416], [1.678, 3.883, 9.859], [7.846, 2.817, 4.039], [10.199, 3.705, 5.117], [6.475, 3.507, 6.979], [3.537, 5.397, 1.186], [8.269, 1.039, 1.454], [4.72, 3.246, 4.59], [8.497, 5.588, 9.94], [2.027, 0.508, 6.295], [6.139, 5.801, 10.491], [3.4, 5.527, 6.822], [0.518, 3.032, 1.555], [0.664, 0.376, 1.215], [0.293, 6.823, 4.922], [7.929, 7.053, 2.103], [10.329, 1.663, 3.45], [4.171, 0.951, 7.605], [2.657, 8.19, 0.354], [2.252, 4.721, 3.286], [6.157, 5.226, 2.379], [6.001, 10.491, 1.739], [0.685, 6.121, 10.298], [2.994, 3.041, 6.781], [6.72, 3.213, 9.567], [0.919, 4.256, 7.462], [2.605, 1.154, 10.03], [0.121, 8.63, 0.307], [5.578, 0.663, 9.908], [2.887, 8.825, 8.248], [0.56, 9.649, 8.502], [9.738, 3.238, 9.723], [0.771, 1.625, 8.183], [3.078, 2.73, 1.73]], "Sc": [[1.42, 5.041, 1.334], [2.39, 6.469, 4.169], [4.282, 2.169, 0.213], [4.975, 4.719, 5.888]], "Ta": [[5.974, 9.53, 0.044], [2.805, 4.3, 8.254], [4.098, 7.431, 7.481], [7.634, 5.462, 1.087]]}}, "structure_relaxed_by_dft": {"cubic_cell_side_angstrom": 10.595, "positions_angstrom": {"Hf": [[2.101, 9.315, 5.234], [1.571, 9.01, 1.864], [1.716, 1.504, 2.66], [4.286, 6.843, 0.134], [9.785, 0.019, 4.378], [0.95, 2.551, 6.152], [2.404, 0.197, 8.248], [9.57, 3.547, 3.005], [8.168, 4.12, 5.605], [9.78, 6.949, 3.172], [9.624, 0.224, 7.852], [6.748, 1.53, 2.864], [6.595, 6.63, 3.82], [0.768, 2.01, 10.298], [8.188, 2.141, 10.34], [1.248, 7.861, 9.405], [10.273, 5.055, 8.903], [5.98, 1.774, 8.022], [4.568, 9.635, 3.053], [9.688, 7.694, 6.316], [6.791, 9.561, 5.68], [6.92, 4.984, 8.608], [4.267, 4.168, 2.764], [9.367, 9.935, 0.921], [3.994, 1.435, 5.499]], "O": [[6.732, 5.535, 5.46], [8.14, 3.589, 1.38], [2.211, 2.126, 4.502], [7.877, 1.186, 8.427], [5.443, 8.434, 6.7], [8.396, 9.319, 6.993], [5.132, 0.895, 3.791], [7.816, 0.001, 4.154], [9.901, 5.314, 1.882], [9.801, 9.065, 2.751], [3.921, 10.037, 5.067], [9.693, 0.694, 9.949], [5.95, 8.506, 4.074], [8.617, 5.281, 3.932], [2.86, 7.606, 5.941], [2.909, 8.348, 3.42], [3.099, 6.297, 9.052], [1.193, 10.234, 3.681], [8.299, 7.692, 4.837], [4.242, 3.337, 9.059], [3.063, 10.553, 2.001], [9.848, 1.241, 6.105], [1.1, 7.007, 2.422], [4.509, 5.889, 4.145], [10.577, 6.948, 7.965], [7.766, 9.214, 10.448], [6.189, 0.787, 6.255], [5.126, 8.222, 1.385], [8.67, 5.031, 7.409], [5.529, 6.051, 7.779], [0.064, 9.347, 5.838], [5.57, 2.719, 1.712], [5.125, 8.285, 9.385], [1.689, 3.857, 9.846], [7.828, 2.818, 4.027], [10.177, 3.704, 5.097], [6.466, 3.516, 6.962], [3.527, 5.373, 1.188], [8.25, 1.024, 1.469], [4.711, 3.23, 4.573], [8.479, 5.591, 9.91], [2.012, 0.509, 6.28], [6.126, 5.781, 10.46], [3.388, 5.508, 6.797], [0.524, 3.027, 1.558], [0.648, 0.367, 1.222], [0.323, 6.888, 4.906], [7.911, 7.062, 2.102], [10.3, 1.662, 3.441], [4.165, 0.939, 7.588], [2.651, 8.167, 0.344], [2.236, 4.694, 3.28], [6.157, 5.21, 2.366], [5.978, 10.461, 1.73], [0.686, 6.096, 10.263], [2.985, 3.021, 6.77], [6.708, 3.204, 9.543], [0.917, 4.234, 7.451], [2.598, 1.137, 10.017], [0.106, 8.59, 0.312], [5.583, 0.663, 9.876], [2.864, 8.799, 8.211], [0.556, 9.63, 8.503], [9.711, 3.227, 9.7], [0.764, 1.614, 8.17], [3.079, 2.717, 1.729]], "Sc": [[1.421, 5.03, 1.325], [2.389, 6.444, 4.15], [4.277, 2.137, 0.225], [4.961, 4.712, 5.868]], "Ta": [[5.956, 9.498, 0.041], [2.799, 4.288, 8.247], [4.091, 7.411, 7.459], [7.649, 5.445, 1.096]]}}, "run_times": ["melt and quench on the learned potential PET-MAD-S 1.6 (with VASP's single points, to correct its pressure), 6 runs (98 to 101 atoms): 8,117 to 9,572 s each on 4 vCPUs (AMD EPYC).", "r²SCAN+rVV10 relaxation in VASP, 6 runs (98 to 101 atoms): 520 to 2,712 s each on 16 vCPUs (AMD EPYC, Intel Xeon).", "r²SCAN response to a field in VASP, 4 runs (98 to 101 atoms): 1,311 to 2,227 s each on 16 vCPUs (AMD EPYC, Intel Xeon).", "r²SCAN+rVV10 force constants in VASP, 4 runs (98 to 101 atoms): 949 to 1,252 s each on 16 vCPUs (AMD EPYC, Intel Xeon).", "r²SCAN+rVV10 elastic constants in VASP, 6 runs (98 to 101 atoms): 1,025 to 3,002 s each on 16 vCPUs (AMD EPYC, Intel Xeon).", "HSE06 levels in VASP, 4 runs (98 to 101 atoms): 220 to 345 s each on 16 vCPUs (AMD EPYC, Intel Xeon).", "r²SCAN optical spectrum in VASP, 4 runs (98 to 101 atoms): 717 to 2,158 s each on 16 vCPUs (AMD EPYC)."]}